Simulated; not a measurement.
{"formula": "LiHgPO4", "space_group": "P-42_1m", "property": "Pockels effect", "method": {"name": "r²SCAN perturbation theory for χ⁽²⁾, the Raman tensors, the Born charges and the vibrations at Γ, in a clamped cell at 0 K and at low optical frequency", "program": "The DFT code, with our own scripts for combining those by Veithen, Gonze and Ghosez's formula", "known_error": "In our tests on ten bulk crystals with gaps over 1.5 eV in r²SCAN, a main entry was typically 16% from the measured one and 0.6 to 1.3 times it, but three or four times off against films of AlN and GaN, and other entries were rougher."}, "notes": ["r is in Voigt's notation, with x, y and z along a, b and c. Symmetry gives the entries that aren't listed, and all change sign in the inverted crystal.", "Each largest value is over all polarisations of the light and directions of the field. The field's sense, which isn't given, is the one that makes r positive, and its parts' signs follow that.", "A field E changes the refractive index n by −n³rE/2.", "The tests that give the known error had no compound of Hg.", "The values leave out spin–orbit coupling.", "The remaining notes are on the crystal's structure and ground state.", "The gap in r²SCAN is typically 20 to 30% too narrow, by our tests."], "values": {"largest_r_pm_per_V": 2.62, "largest_n3r_pm_per_V": 15.2, "largest_n3r_over_the_permittivity_along_the_field_pm_per_V": 1.79, "of_the_largest_r": {"light_polarised": "at θ = 46° from z and φ = 45° from x", "field": "at θ = 78° from z and φ = 45° from x", "electrons_part_pm_per_V": 1.0, "ions_part_pm_per_V": 1.62, "clamped_permittivity_along_the_field": 8.51, "vibrations_that_give_most": [{"frequency_cm-1": 103, "part_pm_per_V": 1.52, "kinetic_energy": "55% on O, 25% on Hg and 14% on P"}]}, "r_pm_per_V": {"r41": 2.57, "r63": 1.05}, "electrons_parts_pm_per_V": {"r41": 0.94, "r63": 0.78}, "ions_parts_pm_per_V": {"r41": 1.63, "r63": 0.27}, "refractive_indices_for_light_polarised": {"across c": 1.873, "along c": 1.708}}, "structure": {"cell": {"a": 4.606, "c": 8.086}, "sites": [["Li", "2a", 0, 0, 0], ["Hg", "2c", 0, 0.5, 0.3363], ["P", "2c", 0, 0.5, 0.7621], ["O", "4e", 0.1836, 0.6836, 0.6396], ["O", "4e", 0.3072, 0.8072, 0.1287]], "relaxed_in": "r²SCAN", "starting_structure": "a measured one from the Crystallography Open Database"}, "ground_state": {"method": "r²SCAN", "program": "dft", "energy_above_hull_meV_per_atom": 0, "magnetic_order": "none"}, "notes_on_the_results": {"notes": ["The electrons' response keeps r²SCAN's own gap, which is about 2.5 eV on its k-mesh, though a mesh can miss the band edges. The cell is clamped, as above its acoustic resonances, so the part that a piezoelectric strain adds is left out.", "The product n³r is largest for about the same light and field as r.", "The ratio of n³r to the clamped permittivity along the field is largest for about the same light and field as r."]}, "run_times": {"this_property": ["r²SCAN DFPT Raman tensors and χ⁽²⁾ with their ground state (14 atoms, 32 k-points, 144-point k-mesh for the density and further k-points of its own for the field's response): 53 s on 16 vCPUs (AMD EPYC).", "r²SCAN DFPT Γ-point phonons, permittivity and Born charges with their ground state (14 atoms, 75 k-points, further k-points of its own for the field's response): 31 s on 16 vCPUs (AMD EPYC).", "Together these used 22 vCPU-minutes."]}}